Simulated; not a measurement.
{"formula": "Li2ScGaBr6", "space_group": "R3", "property": "refractive index and optical absorption", "method": {"name": "r²SCAN+rVV10 by independent particles, moved to HSE06's gap, without excitons, local fields, phonons or spin–orbit coupling", "program": "dft", "known_error": "In our tests on 54 crystals with direct gaps over 1.2 eV, it missed the refractive index measured below the gap by 3% on average, while Abbe numbers were about a quarter too high, and absorption near the edge was often only half the measured."}, "notes": ["The onsets share the error of HSE06's gap. In our tests on 31 oxides and halides of Zn, Cd, Ga, In, Ge, Sn or Sb, HSE06's gap was nearly always narrower than the measured one, by 0.55 eV on average.", "Coordinates of k are in the reciprocal axes of the conventional cell.", "The remaining notes are on the crystal's structure and ground state.", "The gap of a halide in r²SCAN+rVV10 is typically 25 to 35% too narrow, by our tests."], "structure": {"cell": {"a": 6.909, "c": 19.184}, "sites": [["Li", "3a", 0, 0, 0], ["Li", "3a", 0, 0, 0.4867], ["Sc", "3a", 0, 0, 0.6751], ["Ga", "3a", 0, 0, 0.1905], ["Br", "9b", 0.0079, 0.3386, 0.4138], ["Br", "9b", 0.0116, 0.6196, 0.255]], "relaxed_in": "r²SCAN+rVV10", "starting_structure": "a calculated one from the Alexandria database"}, "values": {"refractive_index_at_long_wavelengths": 2.03, "electronic_permittivity": 4.14, "refractive_index_at_589_nm": 2.13, "refractive_index_at_589_nm_by_polarisation": {"across c": 2.13, "along c": 2.14}, "birefringence_at_long_wavelengths": 0.002, "birefringence_at_589_nm": 0.005, "abbe_number": 12, "onset_of_direct_absorption_at_1_per_μm_eV": 3.34, "onset_above_band_gap_eV": 0.11, "onset_of_direct_absorption_at_10_per_μm_eV": 3.36, "direct_absorption_at_589_nm_per_μm": 0, "efficiency_of_an_ideal_solar_cell_0.5_μm_thick_by_direct_absorption_percent": 1.9}, "ground_state": {"method": "r²SCAN+rVV10", "program": "dft", "energy_above_hull_meV_per_atom": 67, "magnetic_order": "none"}, "notes_on_the_results": {"notes": ["Every transition is moved up by 0.81 eV, which makes the least direct gap 3.34 eV, as in HSE06. The band gap in HSE06 is 3.23 eV, and without phonons nothing is absorbed between the two.", "The transition across r²SCAN+rVV10's least direct gap, at a point near k = (0.33, −0.06, 0.22), is weak: its Kane energy 2|p|²/m is 0.47 eV, as a mean over polarisations (0.24 across c and 0.94 along c). The first transition at that point whose mean Kane energy is 1 eV or more lies 2.10 eV higher. But absorption is strong just above that gap, so the transition across the least direct gap doesn't describe the edge.", "Up to 10 eV, the mean ε₂, smoothed by 0.1 eV, has peaks of 4.0 at 3.5 eV, 3.9 at 4.8 eV, 5.4 at 6.0 eV and 4.7 at 7.2 eV."]}, "run_times": {"this_property": ["HSE06 single point with band energies (10 atoms, 50 k-points, bands at 5 k-points): 33 s on 16 vCPUs (Intel Xeon).", "r²SCAN+rVV10 single point with independent-particle optics (10 atoms, 4×4×4 k-mesh, 89 bands, k·p interpolation between the k-points): 52 s on 4 vCPUs (Intel Xeon).", "r²SCAN+rVV10 single point with independent-particle optics (10 atoms, 4×4×4 k-mesh, 1 k-point for the optics, 27 empty bands): 59 s on 4 vCPUs (Intel Xeon).", "Together these used 16 vCPU-minutes."]}}